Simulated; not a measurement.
{"film": "amorphous In–Ga–Zn oxide (In:Ga:Zn = 1:4:1)", "defect": "one added H", "method": "Plane-wave PAW DFT in VASP 6.6.1, with the potentials In_d, Ga_d_GW, Zn, O and H, at 450 eV, in a periodic amorphous cell of about 72 metal atoms, made self-consistent at the one k-point (¼, ¼, ¼). Each run begins with a rough one in PBEsol, which in a charged cell gives a BRMIX warning, as it starts from neutral atoms. Every run is a single point at a structure that r²SCAN relaxed in our DFT code, in a cell that a learned potential had quenched. A defect's structure is a minimum from a search about one site. It needn't be the lowest there, nor its charge the stable one. The cell has one defect for about 100 O, and a uniform background cancels any charge. Its O are matched to the perfect film's by the least movement, which also names any vacant site, and a distance from the defect is from the nearest of that site and its H. r²SCAN and LAK are meta-GGAs, and HSE06 is a screened hybrid. A quadrupole coupling, as NMR sees it, is C_Q = eQV_zz/h, where V_zz is the largest principal value in size of the electric field gradient at the nucleus, with the atoms at rest and no spin. η is that tensor's asymmetry, from 0 to 1, and near 1 the sign of C_Q means little. Q is 2.85783 for ²H, −25.58 for ¹⁷O, 772 for ¹¹⁵In, 107 for ⁷¹Ga and 122 for ⁶⁷Zn, in mb (Pyykkö, Mol. Phys. 116, 1328, 2018), the last good to 8%. The cores are frozen, so their polarisation is left out. The atoms described are any H, any hydroxyl's O, the nearest metal to any H on metal and, where electrons are trapped, the nearby metal or pair of metals whose spheres gain most s electrons in r²SCAN. Beside an H, those must also match the metals that hold the electrons in our DFT code. If that leaves no O or no metal, the most changed one is added, which is that within 4 Å whose 1s level the defect moves most, up or down. In, Ga and Zn count as bonded to O within 2.65, 2.35 and 2.5 Å, and to H within 2.45, 2.2 and 2.25, and H to O within 1.3.", "film's_making": "The film is modelled by 8 cubic, periodic and stoichiometric cells of 174 atoms, with no surface and no hydrogen of their own. A learned potential cooled each from a melt, at 10 K/ps from 1,900 to 700 K, at no pressure. r²SCAN relaxed the cells to zero pressure, though a cube keeps a shear stress of about 1 GPa, and aged them: it put a vacancy (neutral, and +2) or a proton at each O, or a hydride beside each metal atom, relaxed, undid that and relaxed again, and kept any form that was over 0.04 eV lower with no O–O or metal–metal bond. A wider search can still find lower ones. A sputtered or ALD film isn't made so, and its structure may differ.", "known_errors": "Against PySCF's r²SCAN with all electrons in 11 small molecules, the gradients at In, Ga and Zn were on average 10 to 12% too small with the usual potentials, and 2 to 4% with semicore ones, which free the next s and p shells. With either they were about 4% too small at O, and 3% too large at H. In four cells of amorphous InGaZnO₄, semicore potentials raised In's by 10%, Ga's by 9% and Zn's by 4%. No value here is corrected for that. In five defects' cells with the usual potentials, a cutoff of 600 eV or four k-points moved an element's in r²SCAN by under 1% on average. No larger cell was tried, and no second code has repeated a film.", "lab_check": "Against seven measured couplings of Zn, Ga and O in crystalline oxides and hydroxides, r²SCAN's median miss was 20%, which misses our bar of 15%, LAK's 20% and HSE06's 18%. r²SCAN's were 20 to 26% too small at three Ga, 43% at the one Zn, and up to 17% too large at three O. With semicore potentials, which we tried afterwards, its median miss was 18%. We found none at In or H, or in a film.", "series": "Quadrupole couplings: added H atoms in amorphous In–Ga–Zn oxide (In:Ga:Zn = 1:4:1)", "cell": {"name": "cell 4, site 112", "atoms_with_no_defect": "In12 Ga48 Zn12 O102", "side_Å": 12.87, "film's_density_g/cm³": 5.53}, "charge": "−1", "hydrogen_is": "a hydroxyl", "atoms_within_4_Å_of_the_defect_or_described_below,_by_their_numbers_in_this_cell,_xyz_in_Å": "H 174: 0.00 0.00 0.00; O 163: -0.53 -0.26 -0.76; O 103: 1.77 -1.05 1.13; Zn 68: -1.59 0.95 -1.96; In 7: 0.56 -1.04 -2.46; O 112: -1.80 -0.49 2.29; O 134: 2.26 -1.57 -1.31; In 4: 3.06 0.11 -0.21; O 154: 0.65 0.84 2.95; Zn 69: -3.07 -0.52 0.82; O 135: -2.93 1.38 0.21; Ga 37: 1.86 -2.73 0.18; O 120: -0.14 2.32 -2.36; Ga 54: 1.38 -0.92 2.88; Ga 53: -1.19 1.02 3.07; O 124: -1.54 -0.89 -3.01; In 1: 2.05 2.36 -1.64; O 131: 0.38 -3.47 1.08; O 106: -2.70 -2.48 0.00; Ga 31: -2.38 2.97 0.96; O 90: -0.82 3.86 0.44", "about_this_form": ["Its H is bonded as at charge +1, and metals nearby trap the two further electrons. Except in Ga-rich films with no In, such forms nearly always lie over their site's form at +1 in HSE06, even with the Fermi level at the conduction edge."], "nuclei": [{"nucleus": "²H of atom 174", "is": "a hydroxyl's H", "neighbours_(and_how_many_O_each_metal_has)": "nearest O at 0.966 and 2.35 Å; its O has Zn at 2.01 Å (4 O), In at 2.16 Å (5 O)", "C_Q_MHz": {"r²SCAN": 0.302, "LAK": 0.303, "HSE06": 0.303}, "η": {"r²SCAN": 0.04, "LAK": 0.04, "HSE06": 0.04}}, {"nucleus": "¹⁷O of atom 163", "is": "a hydroxyl's O", "neighbours_(and_how_many_O_each_metal_has)": "Zn at 2.01 Å (4 O), In at 2.16 Å (5 O); H at 0.966 Å", "from_the_defect_Å": 0.97, "in_the_perfect_film": "In at 2.03 Å (6 O), In at 2.07 Å (6 O), In at 2.22 Å (5 O)", "moved_from_there_Å": 2.32, "in_the_perfect_film_in_r²SCAN": {"C_Q_MHz": 3.83, "η": 0.88}, "C_Q_MHz": {"r²SCAN": -6.77, "LAK": -6.92, "HSE06": -6.84}, "η": {"r²SCAN": 0.57, "LAK": 0.52, "HSE06": 0.59}}, {"nucleus": "¹¹⁵In of atom 1", "is": "a metal with a share of the trapped electrons", "neighbours": "O at 2.22, 2.31, 2.32 and 2.45 Å; nearest metal In at 2.84 Å", "from_the_defect_Å": 3.53, "in_the_perfect_film": "O at 2.03, 2.13, 2.22, 2.26, 2.41 and 2.41 Å; nearest metal Ga at 3.00 Å", "moved_from_there_Å": 0.28, "s_electrons_gained_in_r²SCAN": 0.23, "in_the_perfect_film_in_r²SCAN": {"C_Q_MHz": -252, "η": 0.39}, "C_Q_MHz": {"r²SCAN": -328, "LAK": -339, "HSE06": -346}, "η": {"r²SCAN": 0.55, "LAK": 0.52, "HSE06": 0.53}}, {"nucleus": "¹¹⁵In of atom 4", "is": "a metal with a share of the trapped electrons", "neighbours": "O at 2.15, 2.16, 2.19, 2.39 and 2.43 Å; nearest metal In at 2.84 Å", "from_the_defect_Å": 3.07, "in_the_perfect_film": "O at 2.07, 2.13, 2.15, 2.16, 2.31 and 2.48 Å; nearest metal Ga at 3.06 Å", "moved_from_there_Å": 0.26, "s_electrons_gained_in_r²SCAN": 0.06, "in_the_perfect_film_in_r²SCAN": {"C_Q_MHz": 181, "η": 0.88}, "C_Q_MHz": {"r²SCAN": 202, "LAK": 200, "HSE06": 212}, "η": {"r²SCAN": 0.8, "LAK": 0.72, "HSE06": 0.78}}], "other_atoms_within_4_Å": {"columns": "the atom (and its neighbours), its distance from the defect in Å, C_Q in MHz in the perfect film in r²SCAN, the same here in r²SCAN, LAK and HSE06, and η here in r²SCAN", "rows": ["O 103 (InGa2) 2.35 5.16 4.67 4.30 4.87 0.69", "Zn 68 (4 O) 2.70 31.7 -21.7 -22.0 -22.4 0.88", "In 7 (5 O) 2.73 -149 -121 -121 -129 0.48", "O 112 (Ga2Zn) 2.96 4.85 4.89 4.50 5.10 0.63", "O 134 (In2Ga) 3.05 3.69 4.55 4.35 4.72 0.13", "O 154 (Ga3) 3.13 5.83 5.53 5.16 5.72 0.42", "Zn 69 (4 O) 3.22 20.8 17.3 17.7 17.6 0.73", "O 135 (Ga2Zn, was Ga2Zn2) 3.24 -3.97 4.90 4.63 5.04 0.90", "Ga 37 (5 O) 3.31 9.4 9.5 9.5 9.9 0.63", "O 120 (InGaZn2) 3.31 3.41 2.32 2.26 2.46 0.86", "Ga 54 (4 O) 3.32 -22.6 22.5 22.5 23.4 0.78", "Ga 53 (4 O) 3.45 -13.5 -13.7 -13.8 -14.4 0.53", "O 124 (In2Zn2, was In2Zn) 3.49 5.45 1.71 1.68 1.75 0.59", "O 131 (Ga2Zn) 3.65 4.92 4.73 4.49 4.84 0.30", "O 106 (In2GaZn) 3.67 -2.98 -3.01 -2.92 -3.07 0.14", "Ga 31 (4 O) 3.92 11.1 12.9 12.9 13.4 0.65", "O 90 (Ga2Zn) 3.97 5.38 5.38 4.95 5.60 0.66"]}, "run_times": ["r²SCAN ground state, with core levels and field gradients, in VASP, 2 runs (174 to 175 atoms): 698 to 909 s each on 16 vCPUs (Intel Xeon).", "LAK ground state, with core levels and field gradients, in VASP (175 atoms): 918 s on 16 vCPUs (AMD EPYC).", "HSE06 ground state, with core levels and field gradients, in VASP (175 atoms): 3,942 s on 16 vCPUs (AMD EPYC)."]}